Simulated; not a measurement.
{"formula": "Li9NS3", "space_group": "Pm-3m", "property": "Bader charges", "method": {"name": "r²SCAN, with Bader's analysis of the density", "program": "our DFT code", "known_error": "In our tests on over 100 crystals, our DFT code's and VASP's mean charges of an element differed by 0.01 e in the median, and by about 0.3 e at most, in perchlorates, where our DFT code's match a calculation with all the electrons."}, "notes": ["A Bader charge is not an oxidation state: in a salt it's usually smaller, and in an alloy it also counts how the atoms share the space.", "Our own script averages the atoms' charges, and gives any maximum of the density on a bond between two like atoms of a non-metal or metalloid to those atoms.", "The remaining notes are on the crystal's structure and ground state.", "The gap in r²SCAN is typically 20 to 30% too narrow, by our tests."], "values": {"mean_charges_e": {"Li": 0.87, "N": -2.47, "S": -1.78}, "mean_basin_volumes_Å3": {"Li": 3.4, "N": 27.9, "S": 35.5}}, "structure": {"cell": {"a": 5.484}, "sites": [["Li", "1a", 0, 0, 0], ["Li", "8g", 0.2835, 0.2835, 0.2835], ["N", "1b", 0.5, 0.5, 0.5], ["S", "3d", 0.5, 0, 0]], "relaxed_in": "r²SCAN", "starting_structure": "a calculated one from the Materials Project"}, "ground_state": {"method": "r²SCAN", "program": "our DFT code", "energy_above_hull_meV_per_atom": 6, "magnetic_order": "none"}, "run_times": {"this_property": ["Our DFT code, r²SCAN single point with Bader charges (13 atoms, 256 k-points): 7 s on 4 vCPUs (AMD EPYC)."]}}